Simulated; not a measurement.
{"subject": "Diffusion of one Ni adatom on Hf(0001)", "series": ["Adatoms on Hf(0001), in which the adatom changes", "Ni adatoms on metals' close-packed faces, in which the substrate's metal changes"], "substrate": "The cell has Hf₆₄ and one adatom, in 12.64 × 12.64 Å at 60°, and is 22.8 Å high. It was cut from the hcp crystal (a = 3.160 Å in PBEsol, and r²SCAN+rVV10's c/a of 1.577), with close-packed rows along x, and its lowest 32 atoms are held. The clean slab was relaxed in each semilocal method, also from one random shake, which found nothing lower by over 0.02 eV. No other reconstruction was tried, whatever the real face does.", "method": {"PBEsol": "Plane-wave PAW in the DFT code, with a cutoff of 420 eV (the middle of a smooth one), 3 × 3 k-points centred on Γ, Gaussian smearing of 0.15 eV extrapolated to zero, and a dipole correction. Sites and saddles were run without spin, unless a test of each found a lower magnetic state. Each site and saddle is converged to 0.03 eV/Å on DFT's own forces, and each saddle's DFT curvature along its path is negative or nearly zero, unless a doubt says otherwise. Forces had an SCF tolerance of 1e-6 eV an atom, which is looser than the default. Each energy had the default, and the program's search for lower electronic states. In a magnetic slab that search keeps the order of the slab's moments.", "r²SCAN+rVV10": "Converged in the same way at its own lattice constant (+0.8%), with a cutoff of 510 eV. Its points began at PBEsol's, and it had no search of its own for other sites or paths.", "RPBE": "Converged in the same way at its own lattice constant (+2.3%), with a cutoff of 420 eV. Its points began at PBEsol's, and it had no search of its own for other sites or paths.", "search": "The learned potential PET-OMat-S v1.0.0 and then PET-OMAD-S v1.0.0, corrected to this case's 12 PBEsol points, proposed the structures. From 6 unlike places it found 2 sites and traced 2 paths between sites. Exchange with the surface's atoms isn't covered. Every energy here is DFT's, but which sites a saddle joins, and the stability of each point in other directions, rest on that corrected potential.", "left_out": "The energies have no zero-point or thermal part, and no spin–orbit coupling. The cell is neutral, and the surface has no defects but those named."}, "known_errors": ["Against 87 measured barriers on flat faces, mostly of metals, r²SCAN+rVV10's median error is 26% (0.08 eV), more often too high than too low, which misses our mark of 20%. Between cases that share an adatom or a substrate and differ by over 0.1 eV, it has the right order in 169 of 186 pairs, with a mean error of 47% of the mean difference. The measurements have errors too, and those of different laboratories sometimes differ severalfold. On the 67 that all three have, the median errors are 25% in r²SCAN+rVV10, 26% in PBEsol and 19% in RPBE.", "Against 26 measured adsorption energies of metal atoms, nearly all on metals, r²SCAN+rVV10's median error is 26% (0.53 eV; always guessing the measured median gives 15%), and it binds too strongly in 21. That misses our mark of 10%.", "A harder search from other starts, begun on another potential, was made for 24 random cases of this sort. It changed none of 31 barriers by over 0.03 eV, and 2 more had a value in only one of the searches. Rearranged structures are only met by chance, and it met one over 0.1 eV below the usual search's lowest in 1 of those cases. In one its lowest site was 1.6 eV (20%) higher.", "In 15 random cases on flat metals, two more layers with a finer k-mesh and more vacuum changed barriers by a mean of 0.01 eV (2% of their mean size) and at most 0.03 eV, and adsorption energies by a mean of 0.04 eV (1% or less of their mean size) and at most 0.14 eV. In 1 case the larger cell gave no barrier. In one more the two cells' lowest sites were unlike structures, 2.8 eV apart.", "In 11 random cases on flat metals, a wider cell changed barriers by a mean of 0.01 eV (3% of their mean size) and at most 0.07 eV, and adsorption energies by a mean of 0.04 eV (1% of their mean size) and at most 0.11 eV. In one more the two cells' lowest sites were unlike structures, 1.1 eV apart."], "meanings": "An adsorption energy is from the clean slab and the free atom, and is negative where the atom binds. A barrier for hopping is the highest saddle on the lowest route that was found from the adatom's lowest site to a copy of it, less that site's energy. A structure counts as rearranged, and not as a site, if an atom of the slab has left its place, or if the adatom lies over 2 Å below where it would touch the slab from above (by covalent radii).", "doubts": ["Some of these results are doubtful; see the notes after them."], "energies_eV": {"barrier for hopping, in the easiest direction": {"PBEsol": 0.251, "r²SCAN+rVV10": 0.212, "RPBE": 0.243}, "adsorption energy": {"PBEsol": -5.666, "r²SCAN+rVV10": -4.856, "RPBE": -4.577}}, "agreement_between_methods": ["The barrier for hopping spans 0.039 eV among these 3 methods, or 17% of their mean size.", "The adsorption energy spans 1.089 eV among these 3 methods, or 22% of their mean size.", "They agree on the sign of each energy that more than one of them gives."], "rates_per_second": {"about": "At 25, 100, 250 and 400 °C, for crossing one copy of that saddle from the site that its barrier counts from, by transition-state theory with no tunnelling or recrossing. Every method takes PBEsol's prefactors, which treat the adatom alone, on a held slab, as a quantum harmonic oscillator. The prefactors haven't been checked against measurements, and an error of 0.1 eV in a barrier changes a rate 49-fold at 25 °C and 5.6-fold at 400 °C.", "hopping, in the easiest direction": {"prefactor": "3.0e12, 3.0e12, 3.0e12, 3.0e12 (from vibrations of 3.5, 3.5 and 6.6 THz at the site, and 4.1 and 6.4 THz across the saddle)", "PBEsol": "1.7e8, 1.2e9, 1.1e10, 3.9e10", "r²SCAN+rVV10": "7.8e8, 4.1e9, 2.7e10, 7.7e10", "RPBE": "2.3e8, 1.6e9, 1.4e10, 4.5e10", "fastest_over_slowest": "4.6, 3.4, 2.4, 2"}}, "routes_in_PBEsol": {"barrier for hopping, in the easiest direction": "Routes of this height span the whole plane. On the corrected potential one of them has 2 moves, of 1.8 and 1.8 Å, and advances by (-1.6, 2.7) Å."}, "sites_and_saddles_in_PBEsol": {"lowest site": {"place": "an fcc hollow (above no atom of the second layer)", "nearest_neighbours_A": "1 Hf at 2.48, 2 Hf at 2.49", "height_over_the_clean_slab's_outermost_atom_A": 1.72, "most_displaced_atom_of_the_slab": "Hf, by 0.03 Å", "adatom's_Hirshfeld_moment_muB": 0.0, "change_in_the_work_function_eV": -0.05, "atoms_around_the_adatom_A": "Ni 0.00 0.00 0.00; Hf -1.56 0.90 -1.71; Hf 1.56 0.90 -1.71; Hf 0.00 -1.80 -1.71; Hf 0.00 3.64 -1.70; Hf -3.15 -1.82 -1.70; Hf 3.15 -1.82 -1.70"}, "saddle of the hop": {"energy_over_the_lowest_site_eV": 0.251, "place": "0.3 Å from a bridge", "nearest_neighbours_A": "2 Hf at 2.42, 1 Hf at 2.77", "height_over_the_clean_slab's_outermost_atom_A": 1.72, "most_displaced_atom_of_the_slab": "Hf, by 0.19 Å", "adatom's_Hirshfeld_moment_muB": 0.0, "change_in_the_work_function_eV": -0.05, "adatom's_rough_share_of_the_motion_along_the_path": 0.89, "atoms_around_the_adatom_A": "Ni 0.00 0.00 0.00; Hf -1.62 -0.32 -1.78; Hf 1.62 -0.32 -1.78; Hf 0.00 2.26 -1.60; Hf 0.00 -2.99 -1.62; Hf 0.00 0.58 -4.13"}, "other site 1": {"energy_over_the_lowest_site_eV": 0.226, "place": "an hcp hollow (above an atom of the second layer)", "nearest_neighbours_A": "3 Hf at 2.50", "height_over_the_clean_slab's_outermost_atom_A": 1.75, "most_displaced_atom_of_the_slab": "Hf, by 0.07 Å", "adatom's_Hirshfeld_moment_muB": 0.0, "change_in_the_work_function_eV": -0.04, "atoms_around_the_adatom_A": "Ni 0.00 0.00 0.00; Hf -1.55 -0.89 -1.74; Hf 1.56 -0.89 -1.74; Hf 0.00 1.79 -1.74; Hf 0.00 -3.67 -1.71; Hf -3.17 1.84 -1.71; Hf 3.18 1.84 -1.71; Hf 0.00 0.00 -4.16"}}, "clean_surface": {"work_function_eV": {"PBEsol": 4.44, "r²SCAN+rVV10": 4.34, "RPBE": 4.19}, "top_layer's_d_band_centre_from_the_Fermi_level_eV": {"PBEsol": {"Hf": 1.63}}, "largest_Hirshfeld_moment_of_an_atom_muB": {"PBEsol": 0.0, "r²SCAN+rVV10": 0.88, "RPBE": 0.59}}, "free_atom": {"moment_muB": {"PBEsol": 2.0, "r²SCAN+rVV10": 2.0, "RPBE": 2.0}}, "notes_on_the_results": {"doubts": ["For the lowest site, the program warned in r²SCAN+rVV10 that a lower magnetic order may exist.", "The clean slab is magnetic in r²SCAN+rVV10 (up to 0.88 μB on an atom) and RPBE (up to 0.59 μB on an atom), but not in PBEsol. That magnetism may be an error of the functional, which its values then carry."]}, "run_times": ["r²SCAN+rVV10 relaxation of a bulk metal in the DFT code (2 atoms): 16 s on 8 vCPUs (AMD EPYC).", "r²SCAN+rVV10 relaxation of a clean slab (64 atoms): 4,021 s on 16 vCPUs (AMD EPYC).", "PBEsol relaxation of a bulk metal in the DFT code (2 atoms): 10 s on 8 vCPUs (AMD EPYC).", "PBEsol relaxation of a clean slab, 2 runs (64 atoms): 178 to 655 s each on 16 vCPUs (AMD EPYC).", "search for sites and paths on the learned potential PET-OMat-S v1.0.0 (65 atoms): 73 s on 8 vCPUs (Intel Xeon).", "PBEsol single points that steer the search in the DFT code, 3 runs (65 atoms): 12 to 19 s each on one H100.", "search for sites and paths on the learned potential PET-OMAD-S v1.0.0, corrected to the DFT points so far, 2 runs (65 atoms): 67 to 100 s each on 8 vCPUs (AMD EPYC, Intel Xeon).", "PBEsol points that settle a minimum, and its search for lower states, in the DFT code, 2 runs (65 atoms): 42 to 53 s each on one H100.", "PBEsol points that settle a saddle, and its search for lower states, in the DFT code (65 atoms): 46 s on one H100.", "PBEsol single point of a clean slab, with the search for lower states, in the DFT code (64 atoms): 679 s on 16 vCPUs (AMD EPYC).", "PBEsol states of a free atom in the DFT code (1 atoms): 58 s on 8 vCPUs (AMD EPYC).", "PBEsol single points for the adatom's vibrations in the DFT code, 2 runs (65 atoms): 24 to 27 s each on one H100.", "r²SCAN+rVV10 single point of a clean slab, with the search for lower states, in the DFT code (64 atoms): 2,522 s on 16 vCPUs (AMD EPYC).", "r²SCAN+rVV10 states of a free atom in the DFT code (1 atoms): 150 s on 8 vCPUs (AMD EPYC).", "r²SCAN+rVV10 points that settle a minimum, and its search for lower states, in the DFT code, 2 runs (65 atoms): 103 to 105 s each on one H100.", "r²SCAN+rVV10 points that settle a saddle, and its search for lower states, in the DFT code (65 atoms): 137 s on one H100.", "RPBE relaxation of a bulk metal in the DFT code (2 atoms): 22 s on 8 vCPUs (AMD EPYC).", "RPBE relaxation of a clean slab, 2 runs (64 atoms): 407 to 859 s each on 16 vCPUs (AMD EPYC).", "RPBE single point of a clean slab, with the search for lower states, in the DFT code (64 atoms): 857 s on 16 vCPUs (AMD EPYC).", "RPBE states of a free atom in the DFT code (1 atoms): 18 s on 8 vCPUs (AMD EPYC).", "RPBE points that settle a minimum, and its search for lower states, in the DFT code, 2 runs (65 atoms): 63 to 68 s each on one H100.", "RPBE points that settle a saddle, and its search for lower states, in the DFT code (65 atoms): 85 s on one H100."]}